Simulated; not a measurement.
{"formula": "BaSc3(BO3)4", "space_group": "R32", "property": "relaxed structure and formation energy", "method": {"name": "r²SCAN", "program": "dft", "known_error": "On oxides and halides in our tests, it missed measured formation enthalpies by 0.07 eV per atom and volumes by 1% on average. Its competing phases and elements may have used any of our builds. Put on one zero, their energies agreed within 0.13 meV per atom in nine of ten, but about one magnetic run in fifty ended in another state."}, "notes": ["A learned potential took the relaxation's first steps, and DFT finished it. No distortion of lower symmetry was looked for, except any that an order of spins or orbitals brings, so the crystal may be unstable against one.", "In our tests the cohesive energies of 22 transition metals missed by 0.4 eV per atom on average, and a compound carries its elements' errors in proportion.", "A label such as B1 counts that element's sites, in the structure's order.", "The formation energy is relative to bcc Ba, hcp Sc (ferromagnetic in r²SCAN, unlike the real metal; the moments lower that metal by about 40 meV per Sc atom), α-rhombohedral B and O₂ molecules.", "Our list of phases has no other structure of this formula, so none was compared.", "Its gap is called direct or indirect in the zone of the magnetic cell, which is twice as large as the crystal's primitive cell and folds its bands.", "By the formula's charges, its anions' p bands have holes, which r²SCAN tends to spread too far. A real crystal would probably trap those, on single anions or between two, and so have a wider gap.", "r²SCAN can choose the wrong magnetic order, or give one to a crystal that really has none."], "structure": {"cell": {"a": 9.891, "c": 8.246}, "sites": [["Ba", "3a", 0, 0, 0], ["Sc", "9d", 0.5541, 0, 0], ["B", "3b", 0, 0, 0.5], ["B", "9e", 0.4439, 0, 0.5], ["O", "9e", 0.5842, 0, 0.5], ["O", "9e", 0.8604, 0, 0.5], ["O", "18f", 0.0251, 0.2234, 0.196]], "relaxed_in": "r²SCAN", "before_relaxation": {"source": "a calculated one from the Alexandria database", "space_group": "R32", "cell": {"a": 9.964, "c": 8.367}, "sites": [["Ba", "3a", 0, 0, 0], ["Sc", "9d", 0.5534, 0, 0], ["B", "3b", 0, 0, 0.5], ["B", "9e", 0.4442, 0, 0.5], ["O", "9e", 0.5846, 0, 0.5], ["O", "9e", 0.8604, 0, 0.5], ["O", "18f", 0.0245, 0.223, 0.1973]]}}, "values": {"formation_energy_eV_per_atom": -3.09, "energy_above_hull_meV_per_atom": 48, "cohesive_energy_eV_per_atom": 6.74, "band_gap_eV": 0.07, "gap_is_direct": false, "least_direct_gap_eV": 0.15, "density_g_per_cm3": 3.62, "volume_Å3_per_atom": 11.64, "magnetic_order": "antiferromagnetic", "kind_of_order_is_decided_in_this_method": true, "net_moment_μB_per_formula_unit": 0.0, "dimensions_of_bonding": 3, "is_polar": false, "nearest_neighbours_Å": {"B–O": 1.36, "Sc–O": 2.03, "Ba–O": 2.65}, "neighbours": {"Ba": "6 O at 2.65 Å [BaO₆ trigonal prism; 6 more O at 3.28 Å]", "Sc": "6 O (2 at 2.03, 2 at 2.16 and 2 at 2.17 Å) [ScO₆ octahedron, angles 78 to 96°]", "B1 and B2": "3 O at 1.36 to 1.39 Å", "O1 and O2": "1 B at 1.38 to 1.39 Å and 2 Sc at 2.16 to 2.17 Å", "O3": "1 B at 1.36 Å, 1 Sc at 2.03 Å (B–O–Sc 141°) and 1 Ba at 2.65 Å"}, "shortest_distances_of_other_pairs_Å": {"Sc–Sc": 3.36, "Ba–Sc": 4.0}, "lowest_mixture_of_other_formulas": [{"formula": "ScBO3", "space_group": "R-3c", "share_of_atoms": 0.5, "formation_energy_eV_per_atom": -3.273, "structure_is_from": "the Materials Project"}, {"formula": "Ba2Sc2(B2O5)(BO3)2", "space_group": "C2/c", "share_of_atoms": 0.475, "formation_energy_eV_per_atom": -3.159, "structure_is_from": "the Materials Project"}, {"formula": "O2", "space_group": "C2/m", "share_of_atoms": 0.025, "formation_energy_eV_per_atom": -0.028, "structure_is_from": "the Materials Project"}], "energy_above_that_mixture_meV_per_atom": 48}, "notes_on_the_results": {"notes": ["The hull is built from a list of measured and predicted phases of these elements, in the same method. Most of those were relaxed by a learned potential and then loosely by DFT, which in a few left the potential's cell as it was. Unlike the crystal, the competing phases and elements weren't searched for opposed orders of spins that no one atom holds, which could lower some of them.", "Each spin is spread over several atoms or lies between them. The spin density's absolute value adds up to 0.98 μB per formula unit, and the moments within atomic spheres, without their signs, to 0.59. The state that counts as parallel spins has a net moment of 0.99 μB per formula unit."]}, "run_times": {"relaxation_and_ground_state": ["The learned potential PET-MAD, first guess at the structure, which DFT may not use (20 atoms): 18 s on 4 vCPUs (AMD EPYC).", "r²SCAN single point, 11 runs: from 22 s (20 atoms, 144 k-points, light settings) to 7.3 min (40 atoms, 243 k-points, spin-polarised) on 4 vCPUs, summing to 26 min.", "r²SCAN single point, 10 runs: from 9 s (20 atoms, 144 k-points, spin-polarised, light settings) to 6.5 min (40 atoms, 576 k-points, spin-polarised) on 16 vCPUs, summing to 27 min.", "r²SCAN relaxation, 2 runs (20 atoms, 176 k-points): 11 s (4 steps) and 24 s (spin-polarised, 5 steps) on 16 vCPUs (AMD EPYC).", "r²SCAN single point with band energies, 2 runs (40 atoms, 243 k-points, spin-polarised): 82 s (bands at 52 k-points) and 3.3 min (bands at 74 k-points) on 16 vCPUs (Intel Xeon).", "Together these used 10 vCPU-hours."]}}